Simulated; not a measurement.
{"formula": "AgHgS", "space_group": "C2/m", "property": "Bader charges", "method": {"name": "r²SCAN+rVV10, with Bader's analysis of the density", "program": "our DFT code", "known_error": "In our tests on over 100 crystals, our DFT code's and VASP's mean charges of an element differed by 0.01 e in the median, and by about 0.3 e at most, in perchlorates, where our DFT code's match a calculation with all the electrons."}, "notes": ["A Bader charge is not an oxidation state: in a salt it's usually smaller, and in an alloy it also counts how the atoms share the space.", "Our own script averages the atoms' charges, and gives any maximum of the density on a bond between two like atoms of a non-metal or metalloid to those atoms.", "The values leave out spin–orbit coupling.", "The remaining notes are on the crystal's structure and ground state.", "r²SCAN+rVV10 puts Cu's and Ag's filled d levels too high, so such a compound's gap is typically 0.6 to 1.1 eV too narrow, and can close."], "values": {"mean_charges_e": {"Ag": 0.32, "Hg": 0.33, "S": -0.64}, "mean_basin_volumes_Å3": {"Ag": 20.7, "Hg": 25.4, "S": 23.0}}, "structure": {"cell": {"a": 6.096, "b": 6.064, "c": 7.827, "beta": 107.19}, "sites": [["Ag", "4e", 0.25, 0.25, 0], ["Hg", "4i", 0.138, 0, 0.4019], ["S", "4i", 0.4214, 0, 0.2381]], "relaxed_in": "r²SCAN+rVV10", "starting_structure": "a calculated one from the Alexandria database"}, "ground_state": {"method": "r²SCAN+rVV10", "program": "our DFT code", "energy_above_hull_meV_per_atom": 24, "magnetic_order": "none"}, "run_times": {"this_property": ["Our DFT code, r²SCAN+rVV10 single point with Bader charges (6 atoms, 288 k-points): 32 s on 4 vCPUs (Intel Xeon)."]}}